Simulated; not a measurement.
{"formula": "Mg4Rh3Au", "space_group": "R-3m", "property": "electric field gradients and quadrupole couplings", "method": {"name": "r²SCAN", "program": "dft", "known_error": "These runs use's own PAW data, which differ from the ground state's."}, "notes": ["The gradients are for atoms at rest. Vzz is the tensor's principal value of largest size. A coupling is the size of eQVzz/h, for the isotope's tabulated quadrupole moment Q (Stone, IAEA, INDC(NDS)-0833, 2021). A site's number counts its element's sites in the structure's order.", "Spin–orbit coupling is left out, which can move the gradients at and beside Au. In our tests it moved some heavy elements' by next to nothing, and Bi's in Bi₂Se₃ by over half."], "values": {"sites": {"Mg1": {"Vzz_1e21_V_per_m2": -0.18, "asymmetry": 0.0, "isotope": "25Mg", "quadrupole_coupling_size_MHz": 0.865, "highest_NQR_line_MHz": 0.26}, "Mg2": {"Vzz_1e21_V_per_m2": 0.22, "asymmetry": 0.0, "isotope": "25Mg", "quadrupole_coupling_size_MHz": 1.05, "highest_NQR_line_MHz": 0.314}, "Rh1": {"Vzz_1e21_V_per_m2": -0.37, "asymmetry": 0.0}, "Rh2": {"Vzz_1e21_V_per_m2": 0.2, "asymmetry": 0.0}, "Au": {"Vzz_1e21_V_per_m2": 3.23, "asymmetry": 0.0, "Vzz_axis": "along c (towards a neighbouring Mg)", "isotope": "197Au", "quadrupole_coupling_size_MHz": 42.7, "highest_NQR_line_MHz": 21.3}}}, "structure": {"cell": {"a": 4.417, "c": 21.583}, "sites": [["Mg", "6c", 0, 0, 0.1217], ["Mg", "6c", 0, 0, 0.3718], ["Rh", "3a", 0, 0, 0], ["Rh", "6c", 0, 0, 0.248], ["Au", "3b", 0, 0, 0.5]], "relaxed_in": "r²SCAN", "starting_structure": "a calculated one from the Alexandria database"}, "ground_state": {"method": "r²SCAN", "program": "dft", "energy_above_hull_meV_per_atom": 0, "magnetic_order": "none"}, "notes_on_the_results": {"notes": ["By Löwdin's projections in the DFT code, Au's d orbitals hold 9.78 electrons, and dxy + dx²−y² − (dxz + dyz)/2 − dz² is 0.00, with z along the axis of Vzz. These counts move charge from anions to cations, so they compare only between sites with like neighbours, and to about 0.03 electron. A positive imbalance makes Vzz more positive, but uneven p orbitals, which aren't counted, often outweigh it.", "The gradient at Au is less sure than the known error says. Those of linear gold(I) were 11 to 38% too small, and those of square-planar gold(III) up to 1.9 mm/s off, most of all where the measured one is near zero.", "At Mg1, Mg2, Rh1 and Rh2, a coarser mesh of k-points may change the gradient by up to a quarter, or by 0.04 × 10²¹ V/m² where it is small."]}, "run_times": {"this_property": ["r²SCAN single point with electric field gradients (8 atoms, 4,000 k-points): 91 s on 4 vCPUs (Intel Xeon).", "r²SCAN single point with electric field gradients on a coarser k-mesh as a check (8 atoms, 1,728 k-points): 25 s on 4 vCPUs (Intel Xeon).", "r²SCAN single point (8 atoms, 864 k-points): 20 s on 4 vCPUs (AMD EPYC).", "Together these used 9.1 vCPU-minutes."]}}